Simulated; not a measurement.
{"formula": "SrPb2Br6", "space_group": "R-3m", "property": "electric field gradients and quadrupole couplings", "method": {"name": "r²SCAN+rVV10", "program": "dft", "known_error": "In our tests on 74 crystals, 83 quadrupole couplings of various elements lay typically 10% from the measured ones, and within 25% four times in five, though small ones can be far off."}, "notes": ["The gradients are for atoms at rest. Vzz is the tensor's principal value of largest size. A coupling is the size of eQVzz/h, for the isotope's tabulated quadrupole moment Q (Stone, IAEA, INDC(NDS)-0833, 2021). A site's number counts its element's sites in the structure's order.", "Spin–orbit coupling is left out, which can move the gradients at and beside Pb. In our tests it moved some heavy elements' by next to nothing, and Bi's in Bi₂Se₃ by over half.", "We haven't compared a gradient at Pb with measurement, so the known error doesn't cover it.", "The remaining notes are on the crystal's structure and ground state.", "Without spin–orbit coupling, the gap in r²SCAN+rVV10 of a halide of Tl or Pb is typically about 10% too narrow.", "With spin–orbit coupling a gap in r²SCAN+rVV10 is usually too narrow, so it needn't be nearer the real one than the gap without."], "values": {"sites": {"Sr": {"Vzz_1e21_V_per_m2": 2.33, "asymmetry": 0.0, "isotope": "87Sr", "quadrupole_coupling_size_MHz": 17.2, "highest_NQR_line_MHz": 2.86}, "Pb": {"Vzz_1e21_V_per_m2": 7.16, "asymmetry": 0.0}, "Br1": {"Vzz_1e21_V_per_m2": -3.02, "asymmetry": 0.0, "Vzz_axis": "along c", "isotope": "79Br", "quadrupole_coupling_size_MHz": 22.6, "highest_NQR_line_MHz": 11.3}, "Br2": {"Vzz_1e21_V_per_m2": -3.35, "asymmetry": 0.0, "Vzz_axis": "along c", "isotope": "79Br", "quadrupole_coupling_size_MHz": 25.0, "highest_NQR_line_MHz": 12.5}, "Br3": {"Vzz_1e21_V_per_m2": -2.2, "asymmetry": 0.0, "Vzz_axis": "along c", "isotope": "79Br", "quadrupole_coupling_size_MHz": 16.4, "highest_NQR_line_MHz": 8.2}}}, "structure": {"cell": {"a": 4.469, "c": 55.456}, "sites": [["Sr", "3a", 0, 0, 0], ["Pb", "6c", 0, 0, 0.4444], ["Br", "6c", 0, 0, 0.0818], ["Br", "6c", 0, 0, 0.1929], ["Br", "6c", 0, 0, 0.3045]], "relaxed_in": "r²SCAN+rVV10", "starting_structure": "a calculated one, made by putting other elements into a structure from the Materials Project or the Crystallography Open Database and relaxing it with the learned potential PET-OMat"}, "ground_state": {"method": "r²SCAN+rVV10", "program": "dft", "energy_above_hull_meV_per_atom": 49, "magnetic_order": "none"}, "notes_on_the_results": {"notes": ["By Löwdin's projections, Br1's p orbital along the axis of Vzz holds 1.82 electrons, and the two across it 1.78 each on average; Br2's p orbital along the axis of Vzz holds 1.82 electrons, and the two across it 1.78 each on average; Br3's p orbital along the axis of Vzz holds 1.83 electrons, and the two across it 1.81 each on average. These counts move charge from anions to cations, so they compare only between sites with like neighbours, and to about 0.03 electron. In our tests an imbalance of under 0.2 electron followed the gradient poorly.", "The remaining notes are on the crystal's structure and ground state.", "Another structure of this formula, one from Alexandria in space group C2/m, lies 20 meV per atom below the crystal."]}, "run_times": {"this_property": ["r²SCAN+rVV10 single point with electric field gradients (9 atoms, 169 k-points): 27 s on 4 vCPUs (Intel Xeon).", "r²SCAN+rVV10 single point (9 atoms, 169 k-points): 32 s on 4 vCPUs (Intel Xeon).", "Together these used 3.9 vCPU-minutes."]}}